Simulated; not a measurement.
{"molecule": "HfCp2F2", "what": "The cross section and rate for the ionisation of bis(cyclopentadienyl)difluorohafnium by electrons, with its polarisability, in the gas", "formula": "C10H10F2Hf", "ligands": {"Cp": "cyclopentadienyl"}, "about": "Each species is calculated as one molecule in vacuum, in its lowest form found. Molecules are chosen to fill series, and some have never been made.", "series": ["The ions of HfF2X2, in the gas", "The ions of HfCp2X2, in the gas", "The ions of HfCpₙF2, in the gas", "The ions of HfCp₄₋ₙFₙ, in the gas", "The ions of HfCp2Fₙ, in the gas"], "method": {"structure": "The lowest form found of the neutral, a singlet, from starts that the learned potential OrbMol-v2 proposed. It was relaxed in ωB97X-D3(BJ), in PySCF.", "cross_section": "The binary-encounter-Bethe (BEB) model of Kim and Rudd (Phys. Rev. A 50, 3954), a formula with no fitted constant, on the binding and kinetic energies of Hartree–Fock orbitals from PySCF 2.15.1. Those are in def2-TZVP. The level with the largest share (99%) of the orbital that ωB97X-D3(BJ)'s ion lacks is moved to ωB97M-V's vertical ionisation energy, as is any that lies above that, and the others keep Hartree–Fock's energies, which are often too deep. The rates depend strongly on those levels, so they're rougher than the peak. It's the total over all the ions that a collision gives, but leaves out excitation followed by autoionisation. Orbitals of like energies are listed together. Atoms beyond Ne have that basis uncontracted, and SBKJC core potentials, after Huo and Kim (Chem. Phys. Lett. 319, 576). Ionisation from those cores is left out.", "on_G₀W₀'s_levels": "The same sum, on ωB97X-D3(BJ)'s orbitals in that basis, with their binding energies from PySCF's G₀W₀ (density-fitted, by analytic continuation), and with no level moved. Each estimates a band of the photoelectron spectrum, without spin–orbit coupling, though beyond about 20 eV a real band often breaks up into satellites. Levels that DFT puts deeper than 40 eV only keep DFT's energies, and are marked so. A level's make-up is Löwdin's, in the free atoms' orbitals.", "dipole_and_polarisability": "ωB97M-V without its VV10 term, in PySCF, with all electrons in x2c-TZVPPall and diffuse functions. The polarisability is the electronic part alone, from the dipole in small static fields."}, "checks_against_measurements": ["On 1 measured peak cross section of a transition metal's compound, BEB on Hartree–Fock's levels is off by 0.30 Å² (2.0%), but that is too few to judge. BEB on G₀W₀'s levels is off by 9.7%.", "The rates, and the cross sections away from the peak, aren't checked.", "On 23 measured first photoelectron bands of transition metals' compounds (mostly closed shells), G₀W₀ is off by a mean of 0.25 eV (2.6%) and at most 0.7 eV, which passes the limit of 5% that was set beforehand. Their deeper levels aren't checked.", "On 16 measured polarisabilities (of hydrides, halides, three metallocenes and OsO4), ωB97M-V is off by a mean of 0.31 Å³ (3.6%), which passes the limit of 6% that was set beforehand, as do its trends. It had no case like this one, so this counts as unchecked."], "vertical_ionisation_energy_eV": {"ωB97M-V": 8.76, "PBE0-D3(BJ)": 8.47, "r²SCAN-D4": 8.3, "B2GP-PLYP-D3(BJ)": 8.61}, "Hartree–Fock_orbitals_[binding_eV,kinetic_eV,electrons]": [[8.9, 33.1, 2, "moved to the ionisation energy"], [9.6, 31.6, 4], [10.2, 28.6, 2], [14.4, 31.0, 2], [14.8, 37.6, 8], [15.3, 65.1, 2], [15.4, 42.0, 2], [15.5, 36.0, 6], [15.6, 47.8, 2], [16.1, 75.3, 6], [16.5, 79.9, 2], [16.8, 62.9, 2], [19.7, 26.3, 4], [20.6, 35.8, 8], [26.7, 41.3, 8], [32.4, 38.7, 4], [39.7, 101.8, 4], [45.4, 42.7, 2], [45.9, 47.7, 4], [81.9, 33.1, 2], [306.1, 435.9, 20], [713.2, 1013.4, 4]], "BEB_cross_section_Å²": {"10 eV": 0.352, "12 eV": 1.56, "15 eV": 3.29, "20 eV": 8.02, "30 eV": 16.0, "50 eV": 23.2, "70 eV": 25.2, "100 eV": 25.1, "200 eV": 20.6, "500 eV": 12.4, "1000 eV": 7.63}, "its_peak": {"eV": 82, "Å²": 25.4}, "BEB_rate_coefficient_for_Maxwellian_electrons_m³_per_s": {"kT = 2 eV": {"value": 7.3e-16, "with_the_methods'_highest_and_lowest_ionisation_energies": [7.3e-16, 8.2e-16]}, "kT = 3 eV": {"value": 5.2e-15, "with_the_methods'_highest_and_lowest_ionisation_energies": [5.2e-15, 5.6e-15]}, "kT = 5 eV": {"value": 3.1e-14, "with_the_methods'_highest_and_lowest_ionisation_energies": [3.1e-14, 3.3e-14]}, "kT = 10 eV": {"value": 1.6e-13, "with_the_methods'_highest_and_lowest_ionisation_energies": [1.6e-13, 1.7e-13]}}, "on_G₀W₀'s_levels": {"G₀W₀_levels_[binding_eV,kinetic_eV,electrons,make-up]": [[8.8, 37.3, 2, "84% C 2p"], [9.3, 33.4, 2, "90% C 2p"], [9.3, 38.8, 2, "77% C 2p"], [9.9, 30.7, 2, "85% C 2p"], [13.0, 81.5, 2, "93% F 2p"], [13.2, 61.8, 2, "54% F 2p, 32% C 2p"], [13.4, 53.8, 2, "48% C 2p, 35% F 2p"], [13.5, 40.3, 6, "70% C 2p"], [13.5, 47.5, 2, "57% C 2p, 23% F 2p"], [13.6, 63.7, 4, "57% F 2p, 30% C 2p"], [13.9, 66.8, 4, "64% F 2p, 20% C 2p"], [14.1, 35.1, 2, "70% C 2p, 27% H 1s"], [14.1, 40.8, 6, "62% C 2p"], [14.5, 32.8, 2, "74% C 2p"], [17.9, 26.8, 4, "56% C 2p, 30% H 1s"], [18.3, 36.5, 8, "49% C 2p, 25% C 2s"], [22.9, 42.0, 8, "54% C 2s, 29% C 2p"], [27.4, 39.3, 4, "62% C 2s, 24% C 2p"], [33.8, 106.4, 4, "88% F 2s"], [41.4, 43.7, 6, "93% Hf 5p", "DFT's"], [73.5, 33.6, 2, "96% Hf 5s", "DFT's"], [280.1, 435.4, 20, "99% C 1s", "DFT's"], [671.9, 1012.9, 4, "100% F 1s", "DFT's"]], "BEB_cross_section_Å²": {"10 eV": 0.42, "12 eV": 1.64, "15 eV": 4.2, "20 eV": 10.2, "30 eV": 19.4, "50 eV": 27.2, "70 eV": 29.3, "100 eV": 28.9, "200 eV": 23.5, "500 eV": 14.1, "1000 eV": 8.61}, "its_peak": {"eV": 79, "Å²": 29.4}, "BEB_rate_coefficient_for_Maxwellian_electrons_m³_per_s": {"kT = 2 eV": 8.4e-16, "kT = 3 eV": 6.2e-15, "kT = 5 eV": 3.8e-14, "kT = 10 eV": 2e-13}, "agreement": "Its first level, at 8.77 eV, is within 1% of ωB97M-V's vertical ionisation energy. Its peak is 16% above that on Hartree–Fock's levels, and its rate at kT = 3 eV is 20% above theirs."}, "in_ωB97M-V": {"dipole_moment_D": 3.33, "mean_polarisability_Å³": 20.1}, "atoms_in_ωB97X-D3(BJ)_Å": "Hf 0.000 0.000 0.000; C 1.305 -0.928 -1.941; C 2.242 -0.281 -1.105; C 2.305 -0.996 0.122; C 1.417 -2.091 0.035; C 0.777 -2.043 -1.228; H 1.033 -0.628 -2.952; H 2.794 0.630 -1.341; H 2.907 -0.723 0.988; H 1.204 -2.805 0.830; H 0.034 -2.750 -1.597; C -2.446 -0.180 -0.557; C -2.272 1.069 0.101; C -1.494 1.899 -0.737; C -1.155 1.162 -1.898; C -1.762 -0.122 -1.791; H -2.981 -1.041 -0.156; H -2.645 1.324 1.093; H -1.149 2.904 -0.496; H -0.558 1.525 -2.734; H -1.709 -0.920 -2.532; F -0.604 -0.882 1.628; F 0.893 1.551 0.766", "run_times": ["ωB97X-D3(BJ) relaxations of a neutral species, with its vibrations, and its single points in four functionals and with spin–orbit coupling, and its ions at that structure, its Hartree–Fock orbitals and its dipole in small fields, in PySCF (23 atoms): 2,765 s on 16 vCPUs (Intel Xeon).", "ωB97X-D3(BJ) single points of a neutral and its cation, with the neutral's Hartree–Fock orbitals and G0W0 levels, in PySCF (23 atoms): 365 s on 16 vCPUs (AMD EPYC)."]}